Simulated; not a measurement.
{"material": "amorphous Ga₂₆S₇₄", "nominal_atomic_percent": {"Ga": 26.0, "S": 74.0}, "how_its_cells_were_made": "A learned potential (a NEP) cooled 6 melts of about 100 atoms (starting temperature 1200 K) at 0.7 K/ps, under 0.3 GPa, and another, PET-MAD, annealed them. VASP, in r²SCAN+rVV10 without spin, then relaxed each glass's atoms and volume at 0 K. The melts were cooled under a load, which was chosen to bring six trial glasses near their measured densities. So fast a quench leaves more disorder than a real glass has, and the composition may really crystallise or unmix.", "cell": "Number 3 of 6. One cell's values scatter about the glass's.", "atoms_in_the_cell": {"Ga": 26, "S": 74}, "structure": {"method": "A learned potential's quench, last relaxed in r²SCAN+rVV10 by our DFT code.", "cubic_cell_side_angstrom": 13.554, "positions_angstrom": {"Ga": [[1.4, 3.53, 12.34], [8.73, 12.29, 6.87], [5.49, 7.08, 1.34], [4.81, 10.03, 12.7], [6.91, 1.84, 12.5], [2.6, 7.67, 11.68], [0.05, 11.72, 4.49], [5.49, 13.08, 10.81], [9.09, 4.66, 4.93], [7.85, 7.29, 3.41], [11.15, 7.85, 2.23], [7.73, 12.33, 13.35], [2.44, 12.06, 11.01], [0.28, 12.91, 1.13], [2.66, 5.33, 0.97], [1.29, 2.02, 2.82], [0.68, 7.41, 3.02], [5.89, 10.54, 2.27], [9.68, 1.21, 0.68], [13.34, 9.46, 13.45], [11.04, 0.16, 3.87], [7.95, 4.21, 1.57], [5.49, 12.38, 5.98], [2.89, 0.56, 7.96], [8.26, 12.27, 3.25], [4.02, 2.25, 5.09]], "S": [[7.05, 7.65, 9.48], [8.46, 10.28, 7.86], [9.51, 5.57, 10.64], [11.9, 2.25, 0.86], [9.03, 2.64, 6.03], [0.4, 5.16, 9.73], [13.01, 0.95, 13.22], [6.01, 6.34, 8.31], [8.87, 3.21, 7.96], [9.71, 8.46, 3.77], [2.09, 0.05, 2.26], [4.55, 5.15, 2.34], [0.87, 7.51, 5.3], [8.74, 3.08, 13.25], [4.4, 2.88, 10.72], [2.83, 1.7, 11.34], [12.64, 10.45, 6.12], [11.1, 9.66, 12.97], [12.12, 1.0, 5.76], [6.56, 11.18, 11.67], [5.68, 3.3, 2.1], [9.86, 12.99, 12.92], [0.42, 0.26, 5.45], [10.74, 2.73, 8.83], [0.46, 12.89, 10.32], [2.19, 3.31, 4.36], [2.55, 7.39, 1.82], [3.27, 9.97, 11.03], [2.03, 9.2, 5.65], [8.08, 10.77, 1.49], [0.46, 7.65, 12.35], [3.51, 0.03, 5.77], [4.94, 7.73, 12.76], [5.4, 3.52, 12.38], [7.69, 6.43, 1.18], [12.43, 5.07, 4.76], [9.1, 0.85, 2.87], [10.92, 5.81, 5.81], [6.04, 12.33, 3.72], [11.18, 6.85, 10.68], [0.81, 10.22, 7.13], [5.77, 8.44, 3.18], [7.23, 5.86, 5.0], [12.53, 5.87, 2.74], [3.65, 0.05, 12.43], [3.98, 12.53, 9.18], [7.02, 0.14, 6.94], [2.05, 10.57, 4.11], [4.27, 5.77, 9.27], [10.73, 13.14, 7.8], [12.44, 2.12, 2.86], [10.46, 7.83, 0.04], [9.79, 11.82, 4.86], [10.69, 13.07, 9.77], [4.13, 10.98, 1.01], [12.25, 6.06, 9.09], [13.47, 3.35, 10.69], [7.89, 6.67, 11.12], [6.5, 0.44, 0.64], [1.21, 3.63, 1.04], [4.69, 3.22, 7.03], [13.04, 9.16, 2.21], [10.38, 1.59, 10.41], [7.19, 9.67, 6.36], [0.94, 11.37, 13.2], [12.23, 12.13, 2.68], [2.86, 5.29, 12.28], [3.05, 7.37, 9.39], [5.28, 10.28, 6.81], [0.65, 0.15, 8.45], [9.73, 4.08, 2.85], [7.16, 0.9, 10.49], [2.94, 2.8, 8.04], [6.05, 2.56, 3.97]]}}, "density": {"method": "The volume that VASP's r²SCAN+rVV10 gave after the learned potential's quench.", "known_error": "It was about 4% under the measured density in 32 chalcogenide glasses and films.", "g_per_cm3": 2.79}, "thermal_conductivity": {"method": "Calculated by the harmonic theory of Allen and Feldman, in r²SCAN+rVV10 without spin, by our plane-wave PAW DFT code. That relaxed the cell's atoms again at its volume, to 0.003 eV/Å, and found its force constants by perturbation theory, at 420 eV and Γ. They were interpolated to 4×4×4 wavevectors. The long-ranged forces of the Born charges are left out in this cell, where the filled and empty levels at that k-point, which may be a defect's, lie within 0.5 eV, and the levels there are smeared by 0.05 eV. A mode's diffusivity sums its couplings to the others by the heat flux, and we gave that sum's delta function a Gaussian's standard deviation of 0.63 meV, which is four spacings of the lower half of the modes. The modes have Bose–Einstein statistics, and the structure is frozen at every temperature. Anharmonicity, the long free paths of sound waves, any electrons' heat and a film's interfaces are left out.", "known_error": "It usually reads low, and it failed its check on changes. For about 35 chalcogenide glasses and films at room temperature, it gave a median of about 0.75 of the measured value, and 0.6 to 1.15 for eight in ten. Most bulk selenides read about 0.7, as did Ge₂Sb₂Te₅, the best-measured film, while one laboratory's films and two Te-rich glasses mostly read high. It followed the changes among bulk Ge–Ga–Se glasses, but among like tellurides it did worse than assuming none. Other temperatures are unchecked, and many such glasses soften or crystallise below 600 K.", "at_300_k_w_per_m_k": 0.203, "along_x_y_and_z_at_300_k_w_per_m_k": [0.232, 0.199, 0.177], "by_temperature_w_per_m_k": {"100 K": 0.165, "150 K": 0.185, "200 K": 0.194, "250 K": 0.2, "300 K": 0.203, "400 K": 0.206, "500 K": 0.208, "600 K": 0.209}}, "run_times": ["r²SCAN+rVV10 relaxation, perturbation theory and Allen–Feldman sums in our DFT code (100 atoms): 712 s on 16 vCPUs (AMD EPYC)."]}